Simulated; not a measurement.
{"formula": "Sr2InUO6", "space_group": "P2_1/c", "property": "relaxed structure and formation energy", "method": {"name": "r²SCAN+U (U = 1 eV on uranium)", "program": "dft", "known_error": "On oxides and halides of Ce and uranium in our tests, it missed measured formation enthalpies by 0.04 eV per atom on average."}, "notes": ["A learned potential took the relaxation's first steps, and DFT finished it. No distortion of lower symmetry was looked for, except any that an order of spins or orbitals brings, so the crystal may be unstable against one.", "The values with spin–orbit coupling rest on a further run, with no atom moved and the spins started along c. All the others leave it out.", "The hull is built from a list of measured and predicted phases of these elements, in the same method. Most of those were relaxed by a learned potential and then loosely by DFT, which in a few left the potential's cell as it was.", "The energies of the metals with a U, and of O₂, F₂ and Cl₂, each have a shift that is fitted to measured formation enthalpies.", "A label such as O1 counts that element's sites, in the structure's order.", "The moments on uranium are the spins alone, without the orbital moment, which opposes the spin and is usually as large or larger. The real moments on uranium, and their order, may be quite different, or they may vanish.", "Uranium has no stable isotope, so this crystal is radioactive.", "The formation energy isn't corrected for spin–orbit coupling.", "In our tests on UO₂, CeO₂ and CeF₃, the gap in r²SCAN+U was about 1 to 3 eV too narrow (against the measured gaps in Chen and Kaltsoyannis, J. Phys. Chem. C 126, 11426, 2022; Lukens et al., Chemical Science, 2023; and Itoh et al., Journal of Luminescence, 2009).", "With spin–orbit coupling a gap in r²SCAN+U is usually too narrow, so it needn't be nearer the real one than the gap without.", "r²SCAN+U can choose the wrong magnetic order, or give one to a crystal that really has none."], "caution": "Some of these results are doubtful; see the notes after them.", "structure": {"cell": {"a": 5.883, "b": 5.985, "c": 10.207, "beta": 124.99}, "sites": [["Sr", "4e", 0.2388, 0.0417, 0.749], ["In", "2a", 0, 0, 0], ["U", "2d", 0.5, 0, 0.5], ["O", "4e", 0.1624, 0.2053, 0.4545], ["O", "4e", 0.2467, 0.7098, 0.4515], ["O", "4e", 0.3405, 0.0291, 0.2515]], "relaxed_in": "r²SCAN+U (U = 1 eV on uranium)", "before_relaxation": {"source": "a calculated one from the Alexandria database", "space_group": "P2_1/c", "cell": {"a": 5.928, "b": 6.039, "c": 10.297, "beta": 124.98}, "sites": [["Sr", "4e", 0.2388, 0.0419, 0.7489], ["In", "2a", 0, 0, 0], ["U", "2d", 0.5, 0, 0.5], ["O", "4e", 0.1638, 0.2039, 0.4546], ["O", "4e", 0.2478, 0.7111, 0.451], ["O", "4e", 0.3424, 0.03, 0.2529]]}}, "values": {"formation_energy_eV_per_atom": -3.105, "energy_above_hull_meV_per_atom": 0, "band_gap_eV": 2.63, "gap_is_direct": true, "least_direct_gap_eV": 2.63, "density_g_per_cm3": 7.04, "volume_Å3_per_atom": 14.72, "magnetic_order": "antiferromagnetic", "kind_of_order_is_decided_in_this_method": false, "net_moment_μB_per_formula_unit": 0.0, "band_gap_with_spin_orbit_eV": 2.4, "dimensions_of_bonding": 3, "is_polar": false, "nearest_neighbours_Å": {"U–O": 2.15, "In–O": 2.18, "Sr–O": 2.51}, "neighbours": {"Sr": "8 O at 2.51 to 2.98 Å [2 more O at 3.43 to 3.47 Å]", "In": "6 O at 2.18 Å [InO₆ octahedron]", "U": "6 O at 2.15 Å [UO₆ octahedron]", "O1": "1 U at 2.15 Å, 1 In at 2.18 Å and 3 Sr (1 at 2.54, 1 at 2.82 and 1 at 2.94 Å)", "O2": "1 U at 2.15 Å, 1 In at 2.18 Å and 3 Sr (1 at 2.54, 1 at 2.80 and 1 at 2.98 Å)", "O3": "1 U at 2.15 Å, 1 In at 2.18 Å and 2 Sr at 2.51 and 2.63 Å"}, "shortest_distances_of_other_pairs_Å": {"Sr–In": 3.44, "Sr–U": 3.45}, "lowest_mixture_of_other_formulas": [{"formula": "Sr4U2O9", "space_group": "P2_1/c", "share_of_atoms": 0.387, "formation_energy_eV_per_atom": -3.45, "structure_is_from": "the Materials Project"}, {"formula": "SrIn2O4", "space_group": "Pnma", "share_of_atoms": 0.339, "formation_energy_eV_per_atom": -2.327, "structure_is_from": "the Materials Project"}, {"formula": "Sr5U5O18", "space_group": "P-1", "share_of_atoms": 0.271, "formation_energy_eV_per_atom": -3.539, "structure_is_from": "the Materials Project"}, {"formula": "In", "share_of_atoms": 0.003}], "energy_above_that_mixture_meV_per_atom": -22}, "notes_on_the_results": {"notes": ["The lowest orders that were compared lie within 1 meV per magnetic atom of each other, so in this method the crystal would order only below about 10 K, if at all, unless other pairs of spins couple more strongly.", "Through its 8 O, Sr shares faces with 1 In and 1 U, edges with 4 Sr, 2 In and 2 U, and corners with 6 Sr, 1 In and 1 U. Through its 6 O, In shares faces with 2 Sr, edges with 4 Sr, and corners with 2 Sr and 6 U. Through its 6 O, U shares faces with 2 Sr, edges with 4 Sr, and corners with 2 Sr and 6 In.", "The formation energy is relative to fcc Sr (ferromagnetic in r²SCAN, unlike the real metal; the moments lower that metal by about 8 meV per Sr atom), tetragonal In, uranium's fitted energy and O₂'s fitted energy.", "Another structure of this formula, one from the Materials Project in space group Fm-3m, lies 92 meV per atom above the crystal.", "The magnetic order is undecided, since the lowest states are too close to rank with confidence.", "The gap depends on the order: in r²SCAN+U and on the same k-points, another state, with a net moment of 1.0 μB per formula unit, has a gap that is 0.11 eV narrower.", "Occupations of the f shells' natural orbitals, out of 1 for each spin, with U = 1 eV on uranium: U, majority 1.00, 0.23, 0.22 × 2, 0.09, 0.08 × 2 and minority 0.18, 0.17 × 2, 0.09, 0.08 × 2, 0.00. These 5f orbitals are found without spin–orbit coupling, which would mix them, so the real states are combinations of them.", "The electrons with a U may settle in several states, and this is the lowest that a search found in this cell.", "The band gap is direct, at the zone-boundary point k = (0, 0.5, 0.5). Here k is in the reciprocal axes of the conventional cell."]}, "run_times": {"relaxation_and_ground_state": ["The learned potential PET-OMat, first guess at the structure, which DFT may not use (20 atoms): 14 s on 4 vCPUs (Intel Xeon).", "r²SCAN+U single point, 8 runs (20 atoms): from 21 s (36 k-points, light settings) to 1.7 min (36 k-points, spin-polarised) on 4 vCPUs (Intel Xeon), summing to 8.5 min.", "r²SCAN+U single point, 9 runs (spin-polarised): from 17 s (40 atoms, 18 k-points, light settings) to 94 s (20 atoms, 140 k-points) on 16 vCPUs, summing to 7.1 min.", "r²SCAN+U search for the lowest filling of the orbitals, 2 runs (20 atoms, 8 k-points, spin-polarised, light settings): 43 s to 4.0 min each on 4 vCPUs (Intel Xeon).", "r²SCAN+U relaxation (20 atoms, 36 k-points, spin-polarised, 7 steps): 98 s on 16 vCPUs (Intel Xeon).", "r²SCAN+U single point with band energies, 4 runs (20 atoms, spin-polarised): from 26 s (24 k-points, bands at 11 k-points) to 2.8 min (140 k-points, bands at 146 k-points) on 16 vCPUs (Intel Xeon), summing to 5.8 min.", "r²SCAN+U+SOC single point with band energies, 2 runs (20 atoms, 24 k-points): 5.1 min (bands at 11 k-points) and 27 min (with a search for the band edges over many further k-points) on 16 vCPUs (Intel Xeon).", "Together these used 13 vCPU-hours."]}}